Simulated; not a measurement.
{"formula": "Pd2As", "space_group": "Amm2", "property": "relaxed structure and formation energy", "method": {"name": "r²SCAN", "program": "dft", "known_error": "On compounds other than oxides and halides in our tests, it missed measured formation enthalpies by 0.06 eV per atom and volumes by 1.6% on average. Its competing phases and elements may have used any of our builds. Put on one zero, their energies agreed within 0.13 meV per atom in nine of ten, but about one magnetic run in fifty ended in another state."}, "notes": ["A learned potential took the relaxation's first steps, and DFT finished it. No distortion of lower symmetry was looked for, except any that an order of spins or orbitals brings, so the crystal may be unstable against one.", "The hull is built from a list of measured and predicted phases of these elements, in the same method. Most of those were relaxed by a learned potential and then loosely by DFT, which in a few left the potential's cell as it was.", "In our tests the cohesive energies of 22 transition metals missed by 0.4 eV per atom on average, and a compound carries its elements' errors in proportion.", "The states at the Fermi level are averaged over about 0.1 eV.", "A label such as Pd1 counts that element's sites, in the structure's order."], "structure": {"cell": {"a": 3.072, "b": 3.812, "c": 8.155}, "sites": [["Pd", "2a", 0, 0, 0], ["Pd", "2b", 0.5, 0, 0.3047], ["As", "2a", 0, 0, 0.6959]], "relaxed_in": "r²SCAN", "before_relaxation": {"source": "a calculated one from the Alexandria database", "space_group": "Amm2", "cell": {"a": 3.056, "b": 3.882, "c": 8.222}, "sites": [["Pd", "2a", 0, 0, 0], ["Pd", "2b", 0.5, 0, 0.3061], ["As", "2a", 0, 0, 0.694]]}}, "values": {"formation_energy_eV_per_atom": -0.311, "energy_above_hull_meV_per_atom": 62, "cohesive_energy_eV_per_atom": 4.0, "band_gap_eV": 0.0, "states_at_fermi_level_per_eV_per_atom": 0.5, "unenhanced_sommerfeld_coefficient_mJ_per_K2_per_mol_of_atoms": 1.19, "density_g_per_cm3": 10.01, "volume_Å3_per_atom": 15.92, "magnetic_order": "none", "dimensions_of_bonding": 3, "is_polar": true, "nearest_neighbours_Å": {"Pd–As": 2.48}, "neighbours": {"Pd1": "3 As (1 at 2.48 and 2 at 2.49 Å) and 8 Pd (6 at 2.92 and 2 at 3.07 Å) [distorted PdAs₃ trigonal plane]", "Pd2": "4 As at 2.60 Å and 8 Pd (6 at 2.92 and 2 at 3.07 Å)", "As": "7 Pd (1 at 2.48, 2 at 2.49 and 4 at 2.60 Å)"}, "lowest_mixture_of_other_formulas": [{"formula": "Pd7As3", "space_group": "R-3", "share_of_atoms": 0.909, "formation_energy_eV_per_atom": -0.376, "structure_is_by_analogy": true}, {"formula": "PdAs2", "space_group": "Pa-3", "share_of_atoms": 0.091, "formation_energy_eV_per_atom": -0.345, "structure_is_from": "the Materials Project"}], "energy_above_that_mixture_meV_per_atom": 62}, "measured": ["Measured on AsPd2 (Fe2P type (C22), P-62m): band gap 0 eV (a metal, no gap).", "Measured on AsPd2 (phase not stated): band gap 0 eV (a metal, no gap).", "Measured on Pd2As (α): density 10.54 g/cm³ (X-ray density).", "Measured on Pd2As (palladoarsenide, monoclinic, P2/m): density 10.13 g/cm³.", "Measured on AsPd2 (Cmc21): volume 14.98 Å³/atom (diffraction)."], "notes_on_the_results": {"notes": ["Through its 3 As, Pd1 shares edges with 2 Pd, and corners with 14 Pd (Pd–As–Pd 70 to 141°). Through its 4 As, Pd2 shares edges with 6 Pd, and corners with 12 Pd (Pd–As–Pd 70 to 141°).", "The formation energy is relative to fcc Pd (ferromagnetic in r²SCAN, unlike the real metal; the moments lower that metal by about 10 meV per Pd atom) and black As (not its usual form).", "Another structure of this formula, a measured one (COD 9012381) in space group Cmc2_1, lies 60 meV per atom below the crystal. That structure has a formation energy of −0.372 eV per atom and 15.6 Å³ per atom, and is listed with 12 atoms in its primitive cell. On its own mesh of k-points, that structure's gap is zero in r²SCAN.", "No lower state came from starting with parallel spins."]}, "run_times": {"relaxation_and_ground_state": ["The learned potential PET-MAD, first guess at the structure, which DFT may not use (3 atoms): 13 s on 4 vCPUs (Intel Xeon).", "r²SCAN single point, 4 runs (3 atoms): from 8 s (200 k-points, spin-polarised) to 17 s (720 k-points, spin-polarised, light settings) on 4 vCPUs (Intel Xeon), summing to 48 s.", "r²SCAN relaxation (3 atoms, 720 k-points, 5 steps): 16 s on 4 vCPUs (Intel Xeon).", "r²SCAN relaxation (3 atoms, 4,320 k-points, 6 steps): 35 s on 16 vCPUs (Intel Xeon).", "r²SCAN single point with band energies (3 atoms, 960 k-points, bands at 672 k-points): 31 s on 4 vCPUs (Intel Xeon).", "Together these used 17 vCPU-minutes."]}}